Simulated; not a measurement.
{"formula": "MgZrZn", "space_group": "I4mm", "property": "optical response and colour of a metal", "method": {"name": "r²SCAN", "program": "dft", "known_error": "In our tests on 21 metals, its reflectance near 633 nm missed the measured one by 4 percentage points in the median, but by 19 to 28 in copper, TiN and AuAl₂, and in an earlier test by 38 in VN."}, "notes": ["The spectrum is that of independent particles, without local fields or spin–orbit coupling. The free electrons' damping isn't calculated, but taken as 0.1 eV. The transitions between bands are smeared by 0.1 eV, and their lifetimes, which would smooth peaks and dips, are left out.", "A reflectance is a flat surface's at normal incidence, and the colour is that of its mirror reflection in daylight. They and ε are means over polarisations. The film is free-standing and has that mean ε, and the sunlight is AM1.5G. The sphere is far smaller than the wavelength, and a value for a range is a mean over photon energy. The dip is the lowest clear local minimum from 390 to 750 nm, and its place is only rough.", "These are the figures of the magnetic order that is given, and can change much with that order. The plasma energy and colour can be far off if the moments are false.", "The lowest plasmon is taken as the first energy at which ε₁ rises through zero with an ε₂ under 2, or under 5 if that zero is sharp. The strongest peak of energy loss can lie far higher. Over 8 eV ε₁ often grazes zero, so the plasmon can be many eV wide, and another zero could have counted. Its energy hasn't been tested against measurement."], "caution": "The crystal's structure or ground state is in some doubt; see the notes after the results.", "structure": {"cell": {"a": 3.107, "c": 12.033}, "sites": [["Mg", "2a", 0, 0, 0], ["Zr", "2a", 0, 0, 0.3025], ["Zn", "2a", 0, 0, 0.6488]], "relaxed_in": "r²SCAN", "starting_structure": "a calculated one from the Alexandria database"}, "values": {"unscreened_plasma_energy_of_free_electrons_eV": 4.14, "least_unscreened_plasma_energy_over_polarisations_eV": 2.26, "polarisation_of_plasmon_and_onset": "across c", "lowest_plasmon_eV": 14.16, "interband_onset_eV": null, "reflectance_percent": {"450 nm": 52, "550 nm": 48, "633 nm": 54, "650 nm": 55}, "permittivity_at_633_nm": {"ε1": -2.3, "ε2": 18}, "dip_in_reflectance": {"wavelength_nm": 520, "reflectance_percent": 47}, "interband_ε2": {"0.5 eV": 48, "0.75 eV": 40, "1 eV": 35, "1.25 eV": 31, "1.5 eV": 27, "2 eV": 17, "3 eV": 19, "5 eV": 8.8}, "plasmonic_quality_−ε1/ε2_at_633_nm": 0.13, "colour_CIELAB": {"L*": 76, "a*": 6, "b*": -2, "C*": 6}, "sunlight_absorbed_by_an_opaque_piece_percent": 42, "daylight_through_a_10_nm_film_percent": 27, "width_of_hyperbolic_range_eV": 0.0, "absorption_of_a_small_sphere_in_water_um2_per_um3": {"400 to 700 nm": 14, "700 to 1350 nm": 5.1}, "mean_interband_ε2_from_800_to_2500_nm": 36}, "ground_state": {"method": "r²SCAN", "program": "dft", "energy_above_hull_meV_per_atom": 66, "magnetic_order": "ferromagnetic", "kind_of_order_is_decided_in_this_method": false}, "notes_on_the_results": {"notes": ["The free electrons' plasma energy is 4.14 eV (4.8 across c and 2.3 along c). The plasmon is given for light polarised across c, where the crystal conducts best. That polarisation's ε₁ first rises through zero at 2.14 eV, but with an ε₂ of 15 that is too damped to count as a plasmon. The lowest zero that is sharp, or has little loss, is the plasmon at 14.16 eV.", "Up to 8 eV, the mean ε₂ of the transitions between bands has local peaks of 48 at 0.6 eV and 20 at 2.8 eV. For light polarised across c, the ε₂ of the transitions between bands is already over 1 at 0.3 eV, the lowest energy that is looked at, so no onset is given. A clear window, in which it stays under 1 just above the plasmon, is looked for only where the plasmon lies under 5 eV.", "At 633 nm, depending on the polarisation, it reflects 53% across c and 57% along c, a contrast of 5 points by the unrounded values.", "The absorption of a small sphere of it in water has no strong, clear peak between 0.5 and 5 eV, but rises to 57 μm² per μm³ by 5 eV. The sphere's plasmon needs ε₁ near −3.5 and a small ε₂.", "From 0.3 eV, the lowest energy that is looked at, to 1.58 eV, ε₁ is negative for one polarisation and positive for another, and that is the widest of several such stretches. But to count as hyperbolic it has to be larger in size than ε₂ in both, and no such range is 0.05 eV wide. Within that stretch it comes nearest at 0.44 eV, where ε is −59 + 76i across c and 30 + 39i along c.", "The remaining notes are on the crystal's structure and ground state.", "The magnetic order is undecided, since the lowest states are too close to rank with confidence. DFT often gives a metal weak moments that the real one lacks, so this one's may not be real."]}, "run_times": {"this_property": ["r²SCAN single point with independent-particle optics (3 atoms, 3,888 k-points, 41 bands, k·p interpolation between the k-points, spin-polarised): 2.5 min on 4 vCPUs (AMD EPYC)."]}}